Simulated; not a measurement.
{"material": "amorphous Si₈₆Ge₁₄ oxide", "nominal_atomic_percent": {"Ge": 4.67, "O": 66.67, "Si": 28.67}, "how_its_cells_were_made": "The learned potential PET-MAD-S 1.6 cooled 6 melts of about 100 atoms (starting temperature 4200 to 4500 K) at 92 to 99 K/ps, with its pressure corrected to DFT's, to 45% of their starting temperature, and then to 300 K in a few ps. VASP, in r²SCAN+rVV10 without spin, then relaxed each glass's atoms and volume at 0 K. Springs kept the hot anions from pairing. So fast a quench leaves more disorder than a real glass has, and the composition may really crystallise or unmix.", "cell": "Number 5 of 6. One cell's values scatter about the glass's.", "atoms_in_the_cell": {"Ge": 4, "O": 66, "Si": 29}, "structure": {"method": "A learned potential's quench, last relaxed in r²SCAN+rVV10 by our DFT code.", "cubic_cell_side_angstrom": 11.175, "positions_angstrom": {"Ge": [[1.55, 11.17, 4.08], [6.73, 3.28, 8.94], [6.56, 0.35, 4.64], [7.41, 0.71, 10.31]], "O": [[9.5, 4.69, 2.91], [5.57, 10.35, 5.57], [7.42, 8.82, 3.66], [5.5, 4.43, 9.41], [8.05, 10.66, 7.58], [6.22, 10.95, 3.0], [3.01, 2.03, 9.33], [4.51, 1.08, 7.37], [5.21, 4.61, 4.4], [8.76, 7.1, 2.2], [6.19, 1.74, 9.61], [6.46, 2.62, 2.88], [1.62, 5.38, 1.33], [5.6, 6.09, 0.39], [4.62, 8.99, 3.6], [5.34, 6.48, 7.52], [4.45, 1.48, 1.52], [4.16, 10.64, 9.38], [2.46, 9.08, 10.66], [9.9, 5.03, 5.59], [8.34, 0.46, 4.65], [9.91, 6.13, 9.56], [2.8, 10.39, 5.05], [1.19, 7.57, 2.68], [7.33, 6.4, 9.42], [7.13, 1.11, 0.81], [9.09, 8.61, 9.0], [2.61, 4.18, 5.1], [5.7, 1.8, 5.16], [10.0, 2.61, 4.37], [4.33, 3.6, 6.84], [2.39, 1.35, 3.38], [4.02, 8.2, 5.93], [8.87, 1.16, 9.39], [3.59, 4.5, 11.14], [1.23, 10.2, 2.68], [7.73, 3.92, 4.73], [1.81, 3.7, 7.61], [8.29, 3.96, 9.34], [8.53, 5.24, 0.42], [9.2, 7.4, 4.86], [11.17, 0.36, 4.87], [6.7, 2.81, 7.27], [0.43, 8.16, 9.35], [4.93, 8.33, 10.42], [6.7, 8.51, 7.99], [10.4, 7.13, 7.19], [7.91, 6.33, 6.88], [2.95, 5.97, 6.99], [2.09, 0.04, 7.97], [3.17, 6.05, 3.42], [3.39, 8.2, 8.38], [3.49, 7.36, 1.26], [0.59, 10.74, 10.17], [5.97, 8.49, 1.53], [10.11, 9.06, 3.1], [2.02, 2.66, 1.07], [6.98, 5.2, 2.59], [5.96, 3.47, 0.56], [9.46, 1.57, 6.68], [10.61, 10.86, 7.9], [7.25, 10.18, 10.06], [0.09, 8.86, 0.71], [0.44, 1.87, 8.89], [3.64, 3.56, 2.75], [1.29, 4.0, 10.18]], "Si": [[2.92, 4.38, 6.68], [0.34, 8.91, 2.31], [6.54, 4.06, 3.66], [3.1, 2.15, 2.18], [3.65, 4.61, 3.95], [10.26, 7.51, 8.76], [5.97, 2.1, 1.42], [4.21, 9.54, 5.07], [5.29, 2.31, 6.65], [8.86, 8.11, 3.46], [6.83, 6.89, 7.95], [2.36, 6.6, 2.14], [6.06, 9.31, 2.91], [9.23, 0.55, 7.9], [9.32, 4.07, 4.41], [0.67, 0.28, 8.72], [9.75, 1.2, 5.11], [3.73, 9.09, 9.67], [9.36, 6.46, 6.14], [3.49, 0.68, 8.54], [4.98, 7.55, 0.65], [5.16, 4.64, 10.98], [8.45, 5.54, 2.0], [1.65, 2.93, 9.02], [3.94, 7.23, 7.21], [8.52, 5.44, 10.0], [2.09, 4.14, 0.39], [7.77, 9.48, 8.68], [0.87, 9.19, 10.52]]}}, "density": {"method": "The volume that VASP's r²SCAN+rVV10 gave after the learned potential's quench.", "known_error": "It was 4% from the measured density (root mean square) in 45 oxide glasses and dense films.", "g_per_cm3": 2.57}, "thermal_conductivity": {"method": "Calculated by the harmonic theory of Allen and Feldman, in r²SCAN+rVV10 without spin, by our plane-wave PAW DFT code. That relaxed the cell's atoms again at its volume, to 0.003 eV/Å, and found its force constants by perturbation theory, at 500 eV and Γ. They were interpolated to 4×4×4 wavevectors, with the long-ranged forces of the Born charges. A mode's diffusivity sums its couplings to the others by the heat flux, and we gave that sum's delta function a Gaussian's standard deviation of 1.5 meV, which is four spacings of the lower half of the modes. The modes have Bose–Einstein statistics, and the structure is frozen at every temperature. Anharmonicity, the long free paths of sound waves, any electrons' heat and a film's interfaces are left out.", "known_error": "It usually reads low, and it failed its check on films. For about 55 bulk oxide glasses at room temperature, it gave a median 0.8 of the measured value, and 0.65 to 1.1 for eight in ten. About a quarter of those were measured as diffusivities, which we multiplied by our own heat capacities. For 19 oxide and nitride films the median was 0.8 too, but that range was 0.5 to 1.6, and it predicted the changes between one laboratory's films no better than assuming none. In–Zn and In–Ga–Zn oxides read 0.45 to 0.75, and no oxide of Hf or Zr could be checked. Other temperatures are nearly unchecked, and the cold values can be much lower still, as Si₃N₄'s was at 100 K.", "at_300_k_w_per_m_k": 0.837, "along_x_y_and_z_at_300_k_w_per_m_k": [0.672, 0.913, 0.925], "by_temperature_w_per_m_k": {"100 K": 0.432, "150 K": 0.591, "200 K": 0.7, "250 K": 0.778, "300 K": 0.837, "400 K": 0.919, "500 K": 0.971, "600 K": 1.01}}, "dielectric_response": {"method": "Perturbation theory in r²SCAN+rVV10 by our DFT code, on a shifted 2×2×2 mesh, with the ions' part from the harmonic modes at Γ. One soft mode can dominate that part in a cell.", "known_error": "These weren't themselves checked against measurements. In 356 oxide cells both constants were a median 2% above those of a method in VASP, whose static constant erred by about 25% against measured oxides. That one was 1.6 to 1.8 times too high for five of nine films with much La or Zr, and only 0.4 to 0.6 of the four highest measured constants, those of Nb₂O₅, SrTa₂O₆, LaLuO₃ and a bismuth borate.", "electronic_dielectric_constant": 2.29, "static_dielectric_constant": 4.18, "mean_born_charges_e": {"Ge": 3.24, "O": -1.62, "Si": 3.23}}, "run_times": ["r²SCAN+rVV10 relaxation, perturbation theory with a field and Allen–Feldman sums in our DFT code (99 atoms): 432 s on 16 vCPUs (AMD EPYC)."]}